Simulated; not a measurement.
{"molecule": "Ta(NtBu)(NH2)2", "what": "How diamido(tert-butylimido)tantalum ionises, takes up an electron and breaks into ions, in the gas", "formula": "C4H13N3Ta", "ligands": {"NtBu": "tert-butylimido", "NH2": "amido"}, "about": "Each species is calculated as one molecule in vacuum, in its lowest form found. Molecules are chosen to fill series, and some have never been made.", "series": ["The ions of Ta(NtBu)X2, in the gas", "The ions of Ta(NtBu)(NH2)ₙ, in the gas", "Ions by the loss of NtBu from Ta(NtBu)X2, in the gas", "Ions by the loss of NtBu from Ta(NtBu)(NH2)ₙ, in the gas", "Ions by the loss of X from Ta(NtBu)X2, in the gas", "Ions by the loss of NH2 from Ta(NtBu)(NH2)ₙ, in the gas"], "method": {"program": "PySCF 2.15.1, with density fitting. Our own code converges most of its orbitals, by direct minimisation, moves the atoms, and does some of its sums in a faster order.", "structures": "Relaxed in ωB97X-D3(BJ) and def2-TZVP (def2-SVP on C and H past 12 atoms), with core potentials beyond Kr, and with diffuse s and p functions for an anion. Differences of its forces gave the harmonic vibrations. Hirshfeld's charges and spins rest on spherical, spin-restricted Hartree–Fock atoms in their ground configurations, with fractional fillings.", "search": "A neutral's shapes, conformers and spins were searched with the learned potential OrbMol-v2, and then with DFT. Each ion was relaxed in its likely spins, first in def2-SVP, from the neutral's structure, from forms that the potential proposed and, with up to 8 atoms, from stretched and bent ones. It's the lowest form that any start reached, even if its bonds changed. Other isomers weren't searched for, and may lie lower.", "energies": "Differences of single points on those structures, with all electrons and scalar relativity (X2C), in x2c-TZVPPall with diffuse s, p and d functions (on H, x2c-TZVPall with a diffuse s). Each electronic state is the lowest found in ωB97X-D3(BJ), and the other methods start from it. Open shells are unrestricted, and so is a singlet where that was found to lower it. The main method is ωB97M-V, whose VV10 term is added after convergence, and B2GP-PLYP is a double hybrid. Each species has the spin that is lowest in ωB97M-V, unless all three other functionals put another lower. PBE0, and r²SCAN more so, tend to spread a hole or an extra electron too widely, which makes such ions too stable. An anion counts only if it holds its electron, in ωB97M-V and at its own structure, since the energy of one that doesn't depends on the basis.", "shared_terms": "Every method's value includes the same spin–orbit shift, from two-component X2C with Boettger's screening, in a split-valence basis, with 30% exact and 70% non-collinear Slater exchange, whose spin part is scaled where a transition metal's spin would otherwise change. In tests that scaling itself lowered a state by up to 0.14 eV (2% of an ionisation energy), and which states had it isn't recorded. The shift can also miss much of a degenerate level's lowering, which matters most in small radicals of heavy metals. Adiabatic values and thresholds are for 0 K, with the same unscaled zero-point energies. Vertical ones have none. An affinity is positive where the anion lies below the neutral.", "neutrals_whose_search_was_refined_in_PBE0-D3(BJ)_in_dft": ["Ta(NtBu)(NH2)2", "NH2"]}, "checks_against_measurements": ["On 24 measured vertical ionisation energies of transition metals' compounds (d⁰ and d¹⁰ halides and oxides, metallocenes and two carbonyls), ωB97M-V is off by a mean of 0.22 eV (2.3%), which passes the limit of 5% that was set beforehand, as do its trends. It had no case like this one, so this counts as unchecked.", "On 23 measured adiabatic ionisation energies of transition metals' compounds (small oxides, carbonyls, Cp compounds and three monofluorides), ωB97M-V is off by a mean of 0.22 eV (2.9%), which passes the limit of 5% that was set beforehand, as do its trends. It had no case like this one, so this counts as unchecked.", "On 36 measured adiabatic electron affinities of transition metals' compounds (mostly oxides and carbonyls, with only two halides), ωB97M-V is off by a mean of 0.20 eV (9.8%), which passes the limit of 12% that was set beforehand, as do its trends. It had no case like this one, so this counts as unchecked.", "On 14 measured vertical detachment energies (two thirds of them of metal halides' closed-shell anions), ωB97M-V is off by a mean of 0.13 eV (2.7%), but that is too few to judge. It gave no value for 1 more. Its mean signed error is -2.0%, and its largest is 0.22 eV. Its differences between related molecules are 17% off, and 5 of the 5 that are clearly not zero have the right sign. The other methods' mean errors are PBE0-D3(BJ) 11.1% on 14, r²SCAN-D4 15.0% on 14, B2GP-PLYP-D3(BJ) 5.4% on 14, CCSD(T) 1.2% on 14.", "On 16 measured thresholds of dissociative ionisation (of halomethanes, three hydrides and three carbonyls), ωB97M-V is off by a mean of 0.25 eV (2.1%), which passes the limit of 3% that was set beforehand, as do its trends. It had no case like this one, so this counts as unchecked.", "Vertical affinities and the other thresholds have no check of their own."], "check_of_the_search": "120 of these molecules, of up to 25 atoms, were drawn at random and calculated again from other starts, with twice the search. Of 63 main-group ones, 59 kept their ionisation energies and adiabatic affinity within 0.05 eV (about 0.5% of an ionisation energy), and in 1 a value changed by over 0.2 eV or only one search found the ion. Of 57 with a transition metal, 54 kept their ionisation energies and adiabatic affinity within 0.05 eV (about 0.5% of an ionisation energy), and in none a value changed by over 0.2 eV or only one search found the ion.", "check_in_a_second_code": "Psi4 1.11 repeated ωB97M-V's single points for 56 small molecules drawn at random, from its own first guess and with no search for the electronic state. Of 99 adiabatic ionisation energies and affinities, 88 agree within 0.02 eV (about 0.2% of an ionisation energy, or 1% of an affinity), and 9 differ by over 0.1 eV. In 8 of those Psi4's total energies are the higher, as they would be if it stopped in a higher state. The median difference is 0.3 meV. ", "doubts": ["Some of these results are doubtful; see the notes after them."], "ionisation": {"vertical_ionisation_energy": {"eV": {"ωB97M-V": 6.81, "PBE0-D3(BJ)": 6.8, "r²SCAN-D4": 6.84, "B2GP-PLYP-D3(BJ)": 6.69}, "agreement": "They agree on its sign, and span 0.15 eV (2% of ωB97M-V's).", "of_which_eV": {"spin–orbit": 0.0}}, "adiabatic_ionisation_energy": {"eV": {"ωB97M-V": 6.34, "PBE0-D3(BJ)": 6.22, "r²SCAN-D4": 6.24, "B2GP-PLYP-D3(BJ)": 6.14}, "agreement": "They agree on its sign, and span 0.20 eV (3% of ωB97M-V's).", "of_which_eV": {"zero-point": 0.08, "spin–orbit": -0.04}}, "the_ion's_relaxation_from_the_neutral's_structure_in_ωB97M-V_eV": -0.51, "the_orbital_that_is_emptied_in_ωB97M-V": {"percent_on": {"Ta 5d": 66, "Ta 6s": 32}, "rms_radius_Å": 1.6, "without_that_electron_it_is_a": "singlet"}}, "attachment": {"vertical_electron_affinity": {"eV": {"ωB97M-V": 0.45, "PBE0-D3(BJ)": 0.38, "r²SCAN-D4": 0.34, "B2GP-PLYP-D3(BJ)": 0.52}, "agreement": "They agree on its sign, and span 0.18 eV (40% of ωB97M-V's).", "of_which_eV": {"spin–orbit": 0.01}}, "adiabatic_electron_affinity": {"eV": {"ωB97M-V": 0.53, "PBE0-D3(BJ)": 0.44, "r²SCAN-D4": 0.41, "B2GP-PLYP-D3(BJ)": 0.6}, "agreement": "They agree on its sign, and span 0.19 eV (36% of ωB97M-V's).", "of_which_eV": {"zero-point": 0.08, "spin–orbit": 0.0}}, "anion's_vertical_detachment_energy": {"eV": {"ωB97M-V": 0.53, "PBE0-D3(BJ)": 0.44, "r²SCAN-D4": 0.4, "B2GP-PLYP-D3(BJ)": 0.57}, "agreement": "They agree on its sign, and span 0.17 eV (32% of ωB97M-V's).", "of_which_eV": {"spin–orbit": 0.01}}, "the_ion's_relaxation_from_the_neutral's_structure_in_ωB97M-V_eV": -0.01, "the_extra_electron's_orbital_in_the_relaxed_anion_in_ωB97M-V": {"percent_on": {"Ta 5d": 52, "Ta 6s": 39, "beyond the free atoms' filled and partly filled shells": 6}, "rms_radius_Å": 2.1, "without_that_electron_it_is_a": "doublet"}}, "breaking": {"a_threshold_is": "The least energy that an electron has to bring, for two parts at rest in their lowest forms. An ion can appear later than that, since no barrier or rate of breaking is calculated, and attachment happens only at the molecule's resonances, which aren't calculated either. A negative threshold means that the step gives out energy. To break a bond into neutrals or an ion pair, an electron usually has to excite the molecule first, which can take several eV more than the energy given. Only the breaks that are listed were calculated, and another, such as one within a ligand or the loss of H2 or HX, may need less.", "breaks": [{"parts": [{"species": "Ta(NH2)2", "name": "diamidotantalum", "spins": {"Ta(NH2)2": "doublet", "Ta(NH2)2⁺": "triplet", "Ta(NH2)2⁻": "triplet"}, "in_ωB97M-V_eV": {"adiabatic ionisation energy": 6.5, "adiabatic electron affinity": 0.22}}, {"species": "NtBu", "name": "tert-butylnitrene", "spins": {"NtBu": "triplet", "NtBu⁺": "doublet", "NtBu⁻": "doublet"}, "in_ωB97M-V_eV": {"adiabatic ionisation energy, to NtBu⁺ (rearranged)": 6.0, "adiabatic electron affinity": 0.28}, "notes": ["NtBu⁺ has 1 stretched or broken C–C bond (2.60 Å) and 1 new C–N contact at a bonding distance (1.42 Å)."]}], "thresholds": [{"bond dissociation energy at 0 K": "Ta(NtBu)(NH2)2 → Ta(NH2)2 + NtBu", "eV": {"ωB97M-V": 5.88, "PBE0-D3(BJ)": 5.99, "r²SCAN-D4": 6.02, "B2GP-PLYP-D3(BJ)": 6.27}, "agreement": "They agree on its sign, and span 0.39 eV (7% of ωB97M-V's).", "of_which_eV": {"zero-point": -0.11, "spin–orbit": -0.13}}, {"dissociative ionisation": "e⁻ + Ta(NtBu)(NH2)2 → Ta(NH2)2⁺ + NtBu + 2 e⁻", "eV": {"ωB97M-V": 12.37, "PBE0-D3(BJ)": 12.22, "r²SCAN-D4": 12.22, "B2GP-PLYP-D3(BJ)": 12.66}, "agreement": "They agree on its sign, and span 0.44 eV (4% of ωB97M-V's).", "of_which_eV": {"zero-point": -0.08, "spin–orbit": -0.05}, "dissociation_energy_of_Ta(NtBu)(NH2)2⁺_into_these_in_ωB97M-V_eV": 6.04}, {"dissociative ionisation": "e⁻ + Ta(NtBu)(NH2)2 → Ta(NH2)2 + NtBu⁺ (rearranged) + 2 e⁻", "eV": {"ωB97M-V": 11.88, "PBE0-D3(BJ)": 11.91, "r²SCAN-D4": 11.92, "B2GP-PLYP-D3(BJ)": 12.27}, "agreement": "They agree on its sign, and span 0.39 eV (3% of ωB97M-V's).", "of_which_eV": {"zero-point": -0.11, "spin–orbit": -0.13}, "dissociation_energy_of_Ta(NtBu)(NH2)2⁺_into_these_in_ωB97M-V_eV": 5.54}, {"dissociative attachment": "e⁻ + Ta(NtBu)(NH2)2 → Ta(NH2)2⁻ + NtBu", "eV": {"ωB97M-V": 5.66, "PBE0-D3(BJ)": 5.72, "r²SCAN-D4": 5.85, "B2GP-PLYP-D3(BJ)": 6.1}, "agreement": "They agree on its sign, and span 0.44 eV (8% of ωB97M-V's).", "of_which_eV": {"zero-point": -0.19, "spin–orbit": 0.0}, "dissociation_energy_of_Ta(NtBu)(NH2)2⁻_into_these_in_ωB97M-V_eV": 6.19}, {"dissociative attachment": "e⁻ + Ta(NtBu)(NH2)2 → Ta(NH2)2 + NtBu⁻", "eV": {"ωB97M-V": 5.6, "PBE0-D3(BJ)": 5.78, "r²SCAN-D4": 5.73, "B2GP-PLYP-D3(BJ)": 6.02}, "agreement": "They agree on its sign, and span 0.42 eV (7% of ωB97M-V's).", "of_which_eV": {"zero-point": -0.19, "spin–orbit": -0.13}, "dissociation_energy_of_Ta(NtBu)(NH2)2⁻_into_these_in_ωB97M-V_eV": 6.13}, {"ion pair": "e⁻ + Ta(NtBu)(NH2)2 → Ta(NH2)2⁻ + NtBu⁺ (rearranged) + e⁻", "eV": {"ωB97M-V": 11.66, "PBE0-D3(BJ)": 11.65, "r²SCAN-D4": 11.75, "B2GP-PLYP-D3(BJ)": 12.11}, "agreement": "They agree on its sign, and span 0.46 eV (4% of ωB97M-V's).", "of_which_eV": {"zero-point": -0.19, "spin–orbit": 0.0}}]}, {"parts": [{"species": "Ta(NtBu)(NH2)", "name": "amido(tert-butylimido)tantalum", "spins": {"Ta(NtBu)(NH2)": "singlet", "Ta(NtBu)(NH2)⁺": "doublet", "Ta(NtBu)(NH2)⁻": "doublet"}, "in_ωB97M-V_eV": {"adiabatic ionisation energy": 6.39, "adiabatic electron affinity": 0.82}}, {"species": "NH2", "name": "amino radical", "spins": {"NH2": "doublet", "NH2⁺": "triplet", "NH2⁻": "singlet"}, "in_ωB97M-V_eV": {"adiabatic ionisation energy": 11.11, "adiabatic electron affinity": 0.67}}], "thresholds": [{"bond dissociation energy at 0 K": "Ta(NtBu)(NH2)2 → Ta(NtBu)(NH2) + NH2", "eV": {"ωB97M-V": 4.53, "PBE0-D3(BJ)": 4.51, "r²SCAN-D4": 4.55, "B2GP-PLYP-D3(BJ)": 4.57}, "agreement": "They agree on its sign, and span 0.06 eV (1% of ωB97M-V's).", "of_which_eV": {"zero-point": -0.15, "spin–orbit": -0.08}}, {"dissociative ionisation": "e⁻ + Ta(NtBu)(NH2)2 → Ta(NtBu)(NH2)⁺ + NH2 + 2 e⁻", "eV": {"ωB97M-V": 10.92, "PBE0-D3(BJ)": 10.67, "r²SCAN-D4": 10.65, "B2GP-PLYP-D3(BJ)": 10.68}, "agreement": "They agree on its sign, and span 0.27 eV (2% of ωB97M-V's).", "of_which_eV": {"zero-point": -0.1, "spin–orbit": 0.0}, "dissociation_energy_of_Ta(NtBu)(NH2)2⁺_into_these_in_ωB97M-V_eV": 4.59}, {"dissociative ionisation": "e⁻ + Ta(NtBu)(NH2)2 → Ta(NtBu)(NH2) + NH2⁺ + 2 e⁻", "eV": {"ωB97M-V": 15.64, "PBE0-D3(BJ)": 15.6, "r²SCAN-D4": 15.63, "B2GP-PLYP-D3(BJ)": 15.65}, "agreement": "They agree on its sign, and span 0.05 eV (0% of ωB97M-V's).", "of_which_eV": {"zero-point": -0.21, "spin–orbit": -0.08}, "dissociation_energy_of_Ta(NtBu)(NH2)2⁺_into_these_in_ωB97M-V_eV": 9.3}, {"dissociative attachment": "e⁻ + Ta(NtBu)(NH2)2 → Ta(NtBu)(NH2)⁻ + NH2", "eV": {"ωB97M-V": 3.71, "PBE0-D3(BJ)": 3.81, "r²SCAN-D4": 3.83, "B2GP-PLYP-D3(BJ)": 3.79}, "agreement": "They agree on its sign, and span 0.12 eV (3% of ωB97M-V's).", "of_which_eV": {"zero-point": -0.23, "spin–orbit": -0.14}, "dissociation_energy_of_Ta(NtBu)(NH2)2⁻_into_these_in_ωB97M-V_eV": 4.24}, {"dissociative attachment": "e⁻ + Ta(NtBu)(NH2)2 → Ta(NtBu)(NH2) + NH2⁻", "eV": {"ωB97M-V": 3.86, "PBE0-D3(BJ)": 3.97, "r²SCAN-D4": 4.01, "B2GP-PLYP-D3(BJ)": 3.92}, "agreement": "They agree on its sign, and span 0.15 eV (4% of ωB97M-V's).", "of_which_eV": {"zero-point": -0.16, "spin–orbit": -0.08}, "dissociation_energy_of_Ta(NtBu)(NH2)2⁻_into_these_in_ωB97M-V_eV": 4.39}, {"ion pair": "e⁻ + Ta(NtBu)(NH2)2 → Ta(NtBu)(NH2)⁺ + NH2⁻ + e⁻", "eV": {"ωB97M-V": 10.25, "PBE0-D3(BJ)": 10.13, "r²SCAN-D4": 10.12, "B2GP-PLYP-D3(BJ)": 10.04}, "agreement": "They agree on its sign, and span 0.21 eV (2% of ωB97M-V's).", "of_which_eV": {"zero-point": -0.11, "spin–orbit": 0.0}}]}], "notes": ["In ωB97M-V the lowest dissociative ionisation here is e⁻ + Ta(NtBu)(NH2)2 → Ta(NtBu)(NH2)⁺ + NH2 + 2 e⁻, at 10.92 eV. It's the lowest in the other methods too.", "In ωB97M-V the lowest dissociative attachment here is e⁻ + Ta(NtBu)(NH2)2 → Ta(NtBu)(NH2)⁻ + NH2, at 3.71 eV. It's the lowest in the other methods too."]}, "structures": [{"species": "Ta(NtBu)(NH2)2", "spin": "doublet", "⟨S²⟩_in_ωB97M-V": 0.75, "in_ωB97X-D3(BJ)": {"parts": [{"part": "Ta", "count": 1, "Hirshfeld_charge_e": 0.58, "Hirshfeld_spin": 0.98}, {"part": "NtBu", "count": 1, "distances_Å": {"Ta–N": 1.766}, "Hirshfeld_charge_e": -0.3, "Hirshfeld_spin": 0.0}, {"part": "NH2", "count": 2, "distances_Å": {"Ta–N": 2.006}, "Hirshfeld_charge_e": -0.14, "Hirshfeld_spin": 0.01}], "angles_degrees": {"N–Ta–N": [114, 115, 131]}, "zero_point_energy_eV": 4.799, "atoms_Å": "Ta 0.000 0.000 0.000; C 3.714 1.145 -0.867; C 2.486 1.974 -0.463; C 2.771 2.729 0.844; C 2.135 2.970 -1.578; N 1.370 1.083 -0.265; H 3.512 0.593 -1.799; H 3.956 0.413 -0.081; H 4.592 1.792 -1.026; H 1.886 3.311 1.147; H 3.622 3.420 0.728; H 3.007 2.017 1.651; H 1.920 2.434 -2.515; H 2.967 3.671 -1.757; H 1.241 3.551 -1.302; N -0.724 0.016 1.871; H -0.368 0.585 2.627; H -1.498 -0.536 2.219; N -0.565 -1.040 -1.620; H -1.327 -1.705 -1.665; H -0.133 -0.983 -2.533"}}, {"species": "Ta(NtBu)(NH2)2⁺", "spin": "singlet", "spins_relaxed": ["singlet", "triplet"], "starts_relaxed": {"by the learned potential": 38, "by DFT": 4}, "in_ωB97X-D3(BJ)": {"parts": [{"part": "Ta", "count": 1, "Hirshfeld_charge_e": 1.02}, {"part": "NtBu", "count": 1, "distances_Å": {"Ta–N": 1.725}, "Hirshfeld_charge_e": -0.03}, {"part": "NH2", "count": 2, "distances_Å": {"Ta–N": 1.947}, "Hirshfeld_charge_e": 0.0}], "angles_degrees": {"N–Ta–N": [104, 112]}, "zero_point_energy_eV": 4.876, "atoms_Å": "Ta 0.000 0.000 0.000; C 3.771 0.928 -0.229; C 2.636 1.727 0.420; C 2.835 1.841 1.936; C 2.497 3.112 -0.224; N 1.391 1.004 0.186; H 3.611 0.830 -1.314; H 3.844 -0.077 0.215; H 4.731 1.441 -0.070; H 2.005 2.395 2.399; H 3.770 2.379 2.153; H 2.901 0.843 2.396; H 2.327 3.026 -1.308; H 3.421 3.688 -0.067; H 1.663 3.673 0.225; N -0.513 -0.449 1.824; H -0.084 -0.074 2.662; H -1.096 -1.243 2.074; N 0.653 -1.544 -0.991; H 1.587 -1.644 -1.371; H 0.183 -2.445 -1.017"}}, {"species": "Ta(NtBu)(NH2)2⁻", "spin": "singlet", "spins_relaxed": ["singlet", "triplet"], "starts_relaxed": {"by the learned potential": 68, "by DFT": 6}, "in_ωB97X-D3(BJ)": {"parts": [{"part": "Ta", "count": 1, "Hirshfeld_charge_e": 0.09}, {"part": "NtBu", "count": 1, "distances_Å": {"Ta–N": 1.789}, "Hirshfeld_charge_e": -0.55}, {"part": "NH2", "count": 2, "distances_Å": {"Ta–N": 2.031}, "Hirshfeld_charge_e": -0.27}], "angles_degrees": {"N–Ta–N": [114, 133]}, "zero_point_energy_eV": 4.721, "atoms_Å": "Ta 0.000 0.000 0.000; C 3.726 1.497 -0.031; C 2.358 2.182 0.148; C 2.315 2.873 1.525; C 2.171 3.242 -0.954; N 1.317 1.210 0.063; H 3.764 0.994 -1.011; H 3.858 0.726 0.744; H 4.559 2.222 0.033; H 1.333 3.353 1.667; H 3.106 3.639 1.628; H 2.443 2.121 2.321; H 2.199 2.758 -1.944; H 2.957 4.020 -0.915; H 1.185 3.721 -0.844; N -0.878 -0.346 1.798; H -0.617 0.104 2.664; H -1.641 -0.986 1.972; N -0.316 -0.766 -1.854; H 0.202 -0.514 -2.684; H -1.016 -1.455 -2.093"}}], "notes_on_the_results": {"doubts": ["The singlet of Ta(NH2)2⁺ lies too close to its triplet to be sure of its spin.", "In the reference determinant of B2GP-PLYP-D3(BJ), Ta(NH2)2⁻ is a mixture of spins (⟨S²⟩ is 2.30, against 2.00 for a pure triplet), which makes B2GP-PLYP-D3(BJ) less sure.", "In the reference determinant of B2GP-PLYP-D3(BJ), Ta(NtBu)(NH2) is a mixture of spins (⟨S²⟩ is 0.65, against 0.00 for a pure singlet), which makes B2GP-PLYP-D3(BJ) less sure."]}, "run_times": ["ωB97X-D3(BJ) relaxations of a neutral species, with its vibrations, and its single points in four functionals and with spin–orbit coupling, and its ions at that structure, its Hartree–Fock orbitals and its dipole in small fields, in PySCF, 2 runs (18 to 21 atoms): 1,984 to 2,580 s each on 8 vCPUs (AMD EPYC, Intel Xeon).", "search over the ions' shapes, conformers and spins, with the learned potential OrbMol-v2, 5 runs (3 to 21 atoms): 16 to 151 s each on 4 vCPUs (AMD EPYC, Intel Xeon).", "ωB97X-D3(BJ) relaxations of a cation, with its vibrations, and its single points in four functionals and with spin–orbit coupling, in PySCF, 2 runs (18 to 21 atoms): 1,217 to 1,963 s each on 8 vCPUs (AMD EPYC).", "ωB97X-D3(BJ) relaxations of an anion, with its vibrations, and its single points in four functionals and with spin–orbit coupling, in PySCF, 2 runs (18 to 21 atoms): 2,030 to 3,034 s each on 8 vCPUs (AMD EPYC).", "search over shapes, conformers and spins, with the learned potential OrbMol-v2, 3 runs (7 to 18 atoms): 24 to 90 s each on 4 vCPUs (AMD EPYC).", "ωB97X-D3(BJ) relaxations of a neutral species, with its vibrations, and its single points in four functionals and with spin–orbit coupling, and its ions at that structure, its Hartree–Fock orbitals and its dipole in small fields, in PySCF, 3 runs (3 to 14 atoms): 36 to 1,193 s each on 4 vCPUs (AMD EPYC).", "ωB97X-D3(BJ) relaxations of a cation, with its vibrations, and its single points in four functionals and with spin–orbit coupling, in PySCF, 3 runs (3 to 14 atoms): 22 to 701 s each on 4 vCPUs (AMD EPYC).", "ωB97X-D3(BJ) relaxations of an anion, with its vibrations, and its single points in four functionals and with spin–orbit coupling, in PySCF, 3 runs (3 to 14 atoms): 26 to 993 s each on 4 vCPUs (AMD EPYC)."]}